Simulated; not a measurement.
{"formula": "Zr2Co12B7", "space_group": "P-6", "property": "Bader charges", "method": {"name": "r²SCAN, with Bader's analysis of the density", "program": "our DFT code", "known_error": "In our tests on over 100 crystals, our DFT code's and VASP's mean charges of an element differed by 0.01 e in the median, and by about 0.3 e at most, in perchlorates, where our DFT code's match a calculation with all the electrons."}, "notes": ["Sites are numbered by element in the order of the structure's list, and are given only where an element's atoms differ by 0.05 e or more.", "A Bader charge is not an oxidation state: in a salt it's usually smaller, and in an alloy it also counts how the atoms share the space.", "Our own script averages the atoms' charges, and gives any maximum of the density on a bond between two like atoms of a non-metal or metalloid to those atoms.", "Electrons between the atoms, as in an electride, count as an atom's unless the density has a maximum there.", "The remaining notes are on the crystal's structure and ground state.", "r²SCAN puts the magnetic metals Cr, Fe and Co too low in energy beside many of their compounds, so one that has been made can seem unstable, most of all where that element is among its competing phases.", "r²SCAN can give a metal moments that are too large, or that the real one lacks, and can choose the wrong order."], "caution": "The crystal's structure or ground state is in some doubt; see the notes after the results.", "values": {"mean_charges_e": {"Zr": 1.82, "Co": -0.03, "B": -0.47}, "charges_of_unlike_sites_e": {"Co1": -0.14, "Co2": -0.09, "Co3": -0.17, "Co4": 0.27, "B1": -0.28, "B2": -0.49, "B3": -0.51}, "mean_basin_volumes_Å3": {"Zr": 11.6, "Co": 9.9, "B": 8.0}}, "structure": {"cell": {"a": 8.271, "c": 3.344}, "sites": [["Zr", "1a", 0, 0, 0], ["Zr", "1d", "1/3", "2/3", 0.5], ["Co", "3j", 0.0935, 0.3913, 0], ["Co", "3j", 0.3921, 0.2178, 0], ["Co", "3k", 0.0564, 0.7706, 0.5], ["Co", "3k", 0.5465, 0.1183, 0.5], ["B", "1e", "2/3", "1/3", 0], ["B", "3j", 0.0792, 0.6317, 0], ["B", "3k", 0.2696, 0.0499, 0.5]], "relaxed_in": "r²SCAN", "starting_structure": "a calculated one from the Alexandria database"}, "ground_state": {"method": "r²SCAN", "program": "our DFT code", "energy_above_hull_meV_per_atom": 89, "magnetic_order": "antiferromagnetic", "kind_of_order_is_decided_in_this_method": false}, "notes_on_the_results": {"notes": ["The remaining notes are on the crystal's structure and ground state.", "The magnetic order is undecided, since the lowest states are too close to rank with confidence."]}, "run_times": {"this_property": ["Our DFT code, r²SCAN single point with Bader charges (42 atoms, 270 k-points, spin-polarised): 42 min on 16 vCPUs (Intel Xeon)."]}}